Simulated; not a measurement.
{"material": "amorphous SiO₂/largely crystalline HfO₂ with an oxide layer of 75% Mg and 25% Sr", "family": "dipole layers between amorphous silica and largely crystalline hafnia", "design": {"dopant": "Sr", "codopant": "Mg", "share": 75}, "added_cations_1e14_per_cm2": {"Mg": 5.44, "Sr": 1.81}, "method": "Learned potentials made this structure. NEP89 quenched the two films, and PET-MAD relaxed them, and then, with every mass set to 25 u, melted the middle of the stack at 5000 K, held it at 3200 K for 4.5 ps, cooled it to 1400 K in 9 ps and then to 100 K, and relaxed it. r²SCAN at 500 eV (PAW, Γ point, dipole correction) then relaxed it for up to 12 steps, towards 0.12 eV/Å. Atoms tagged 0 stayed where the potentials put them, and those tagged 2 moved as one body. The undoped stacks' and crystalline oxides' values were calculated beforehand in the DFT code, with the same PAW files. A threshold shift is the vacuum step of a blank, which is the same stack with a layer of HfO₂, less this stack's.", "check_against_measurements": "This method missed its check: for six elements, differences between mean shifts were 0.32 V off, where 0.25 was allowed and predicting no change gives 0.44. That supports a large change's direction, and not its size. The other quantities are unchecked. Measured with Sr alone, in other stacks: the most negative of five caps of unknown dose (Kirsch et al., Applied Physics Letters, 2008), whose shifts were 0.25 to 0.6 V in size (Sivasubramani et al., VLSI Symposium 2007).", "limits": "There is no silicon channel, gate metal or fixed charge, and the layer was put at the interface by hand. The potentials have no explicit long-range electrostatics. PET-MAD's energies favour large dipoles more than r²SCAN's do, so it probably exaggerates differences between layers. The slab's free faces can set its gap. The melt's height is fixed by an assumed volume for each oxide, which the added thickness mostly repeats.", "note": "This is one small glass. Its step scatters from glass to glass by 0.6 to 1.2 V, depending on the layer, so only the mean of many is a prediction. A state's shares are as the DFT code divides it among the atoms, and another division would give other shares.", "zero_of_the_shifts": "The blank only adds HfO₂ to HfO₂, which should shift nothing, yet its vacuum step lies 0.26 ± 0.05 V from that of the stack with no layer, for an unknown cause. So the zero of these shifts is unsure by about that much, and those from the blank were mostly more negative than the measured ones.", "threshold_shift_of_all_cells_V": {"mean": -0.595, "standard_error": 0.08, "cells": 128, "mean_from_the_stack_with_no_layer": -0.33}, "r2SCAN": {"vacuum_step_hafnia_less_silica_eV": -0.963, "slab_gap_eV": 4.128, "highest_filled_state_shares": {"O": 0.93, "Si": 0.01, "Hf": 0.03, "Mg": 0.01, "Sr": 0.01}, "lowest_empty_state_shares": {"O": 0.4, "Si": 0.0, "Hf": 0.6, "Mg": 0.0, "Sr": 0.0}, "threshold_shift_V": -0.878, "largest_force_left_eV_per_angstrom": 0.07, "dopants": {"Mg": {"effective_coordination_number": 4.13, "oxygen_bond_angstrom": 1.993, "share_of_its_oxygens_on_Si": 0.5, "share_of_its_oxygens_on_Hf": 0.59}, "Sr": {"effective_coordination_number": 6.6, "oxygen_bond_angstrom": 2.585, "share_of_its_oxygens_on_Si": 0.79, "share_of_its_oxygens_on_Hf": 0.29}}, "Si_O_Si_bridges": 41, "oxygens_on_one_Si": 14, "O_O_bonds": 0}, "structure_from_the_learned_potentials": {"cell_angstrom": [10.5, 10.5, 29.0], "elements": "O Si O Si O O Si Si O Si O Si O O O O Si O O O O Si Si O O O Si O O O O O Si O O O O Si O O O O Si O O Si Si Si O O O Si O O Si O O O O O O Si Si O O O O O Si Si Si Si O Hf O O Hf O O O Hf Hf O O O Hf O Hf O Hf O O Hf O O O O Hf O O O O O Hf Hf O O Hf Hf O O Hf Hf O Hf O O Hf O O O O O O O O Hf O Hf O Hf O O O O O O Hf O O O Hf Hf Hf Mg O O Mg O O O Mg O Mg Mg O Sr O Mg Sr", "tags": "0011100001111100010101111001100101010111011010111111001101100000000000111122222221121211112122221211111121212222222221211112222111221212111121111111111111111111", "positions_angstrom": [[10.264, 2.8, 5.733], [2.263, 7.018, 7.278], [3.03, 4.512, 13.169], [6.965, 0.458, 12.326], [4.176, 8.801, 10.367], [3.798, 2.827, 8.522], [10.419, 5.594, 7.773], [8.931, 3.667, 6.242], [3.517, 6.931, 6.274], [5.102, 1.351, 14.585], [4.16, 1.041, 10.404], [3.798, 2.663, 10.131], [8.158, 4.389, 11.663], [5.71, 0.413, 13.38], [2.628, 7.058, 8.858], [5.298, 7.05, 8.098], [6.586, 6.3, 8.691], [8.329, 10.325, 12.808], [7.691, 7.498, 8.756], [8.769, 6.769, 10.99], [1.378, 5.684, 7.094], [0.969, 8.242, 14.734], [3.934, 4.053, 14.49], [9.227, 2.473, 10.261], [0.728, 0.272, 11.336], [4.754, 1.205, 6.581], [3.985, 2.627, 6.918], [6.338, 10.123, 11.062], [1.239, 1.025, 14.173], [5.816, 10.239, 8.552], [1.142, 0.468, 6.363], [3.783, 0.538, 15.051], [9.658, 3.0, 8.803], [3.378, 3.592, 15.955], [2.437, 2.69, 6.37], [2.429, 3.411, 10.752], [10.167, 6.987, 8.55], [7.492, 5.824, 11.44], [4.703, 3.77, 10.991], [4.845, 5.376, 14.773], [7.506, 3.908, 5.456], [1.704, 8.409, 10.868], [5.096, 10.168, 10.056], [3.308, 9.922, 7.673], [9.625, 2.636, 12.999], [5.055, 7.336, 6.511], [0.63, 9.592, 10.296], [9.073, 7.573, 9.604], [6.432, 5.79, 10.204], [7.244, 2.001, 11.903], [9.621, 8.983, 10.132], [3.34, 4.578, 11.57], [1.452, 8.335, 6.77], [1.031, 9.946, 8.77], [3.004, 7.591, 10.317], [4.736, 2.779, 13.876], [5.306, 8.948, 6.288], [3.3, 6.195, 11.155], [5.791, 4.804, 17.942], [5.923, 6.235, 5.646], [10.247, 4.506, 8.955], [1.723, 9.815, 7.348], [6.281, 4.722, 6.217], [6.855, 5.044, 7.706], [4.933, 3.802, 6.289], [8.547, 2.899, 7.625], [9.44, 5.187, 6.552], [0.447, 2.175, 8.218], [0.943, 2.064, 6.649], [4.836, 10.209, 7.246], [9.447, 3.068, 14.66], [8.595, 2.866, 11.714], [6.302, 7.88, 18.71], [9.363, 1.09, 19.378], [0.643, 6.378, 23.481], [0.638, 8.82, 23.542], [9.393, 2.432, 23.12], [2.389, 6.427, 21.522], [4.138, 6.377, 23.479], [2.39, 1.179, 21.538], [2.389, 7.673, 23.111], [5.728, 6.186, 19.42], [4.474, 2.172, 18.628], [9.389, 9.152, 21.729], [2.24, 3.135, 18.999], [5.892, 2.432, 23.12], [0.709, 7.664, 19.023], [7.163, 8.05, 16.831], [9.296, 0.071, 17.708], [2.21, 6.401, 19.384], [5.886, 6.431, 21.522], [7.614, 6.608, 15.63], [0.642, 5.014, 22.004], [2.39, 3.897, 21.723], [7.641, 8.82, 23.544], [0.64, 3.576, 23.539], [7.688, 0.072, 20.01], [9.39, 7.675, 23.113], [7.729, 9.485, 15.628], [0.971, 9.271, 16.071], [6.108, 10.284, 17.783], [6.151, 1.676, 15.728], [4.229, 10.408, 19.874], [9.506, 6.441, 19.289], [4.14, 10.266, 22.02], [9.754, 2.951, 18.902], [9.393, 6.427, 21.525], [1.926, 0.582, 15.892], [7.641, 10.268, 22.023], [5.892, 3.902, 21.725], [7.641, 1.134, 23.497], [2.391, 2.429, 23.12], [0.64, 10.266, 22.021], [9.394, 3.898, 21.721], [7.644, 5.014, 22.002], [0.644, 1.132, 23.497], [4.138, 8.818, 23.541], [5.996, 1.04, 19.352], [4.141, 1.132, 23.496], [5.036, 8.09, 16.4], [7.434, 2.066, 18.307], [9.471, 5.15, 17.705], [1.233, 1.726, 17.349], [5.891, 9.156, 21.733], [7.644, 3.576, 23.535], [5.891, 1.183, 21.538], [5.889, 7.674, 23.111], [0.313, 9.055, 13.503], [7.743, 0.765, 16.512], [7.663, 5.376, 19.823], [4.14, 5.013, 22.004], [2.389, 9.152, 21.73], [0.576, 5.198, 19.886], [9.391, 1.178, 21.539], [8.845, 7.794, 17.97], [7.638, 6.379, 23.475], [9.027, 1.657, 15.306], [2.478, 1.141, 19.185], [2.906, 10.263, 17.7], [2.226, 5.295, 17.703], [4.14, 3.575, 23.536], [0.669, 3.72, 17.724], [4.479, 9.075, 18.066], [3.9, 3.947, 17.93], [6.764, 5.32, 14.432], [2.546, 8.012, 14.381], [8.327, 4.226, 14.694], [4.039, 7.116, 15.092], [0.699, 0.239, 19.809], [0.008, 7.008, 15.084], [6.901, 6.381, 12.798], [9.409, 5.611, 15.773], [3.854, 7.518, 19.132], [7.887, 3.978, 18.342], [10.434, 8.972, 17.721], [0.09, 3.753, 15.647], [8.582, 8.084, 13.603], [4.011, 5.081, 19.857], [10.213, 0.45, 13.07], [2.68, 10.124, 12.746]]}, "structure_after_r2SCAN": {"cell_angstrom": [10.5, 10.5, 29.0], "elements": "O Si O Si O O Si Si O Si O Si O O O O Si O O O O Si Si O O O Si O O O O O Si O O O O Si O O O O Si O O Si Si Si O O O Si O O Si O O O O O O Si Si O O O O O Si Si Si Si O Hf O O Hf O O O Hf Hf O O O Hf O Hf O Hf O O Hf O O O O Hf O O O O O Hf Hf O O Hf Hf O O Hf Hf O Hf O O Hf O O O O O O O O Hf O Hf O Hf O O O O O O Hf O O O Hf Hf Hf Mg O O Mg O O O Mg O Mg Mg O Sr O Mg Sr", "tags": "0011100001111100010101111001100101010111011010111111001101100000000000111122222221121211112122221211111121212222222221211112222111221212111121111111111111111111", "positions_angstrom": [[10.264, 2.8, 5.733], [2.263, 7.018, 7.278], [3.026, 4.454, 13.134], [7.006, 0.402, 12.28], [4.175, 8.791, 10.367], [3.798, 2.827, 8.522], [10.419, 5.594, 7.773], [8.931, 3.667, 6.242], [3.517, 6.931, 6.274], [5.139, 1.271, 14.513], [4.171, 1.028, 10.401], [3.801, 2.648, 10.124], [8.173, 4.347, 11.617], [5.764, 0.313, 13.338], [2.628, 7.058, 8.858], [5.298, 7.05, 8.098], [6.586, 6.3, 8.691], [8.382, 10.276, 12.726], [7.691, 7.498, 8.756], [8.769, 6.736, 10.973], [1.378, 5.684, 7.094], [1.028, 8.139, 14.589], [3.955, 3.936, 14.41], [9.217, 2.425, 10.23], [0.766, 0.272, 11.303], [4.754, 1.205, 6.581], [3.985, 2.627, 6.918], [6.365, 10.081, 11.019], [1.295, 0.965, 14.106], [5.816, 10.239, 8.552], [1.142, 0.468, 6.363], [3.834, 0.446, 14.984], [9.658, 3.0, 8.803], [3.404, 3.429, 15.855], [2.437, 2.69, 6.37], [2.426, 3.392, 10.725], [10.167, 6.987, 8.55], [7.497, 5.778, 11.419], [4.706, 3.76, 10.972], [4.878, 5.244, 14.706], [7.506, 3.908, 5.456], [1.699, 8.386, 10.852], [5.102, 10.153, 10.049], [3.308, 9.922, 7.673], [9.668, 2.581, 12.923], [5.055, 7.336, 6.511], [0.635, 9.577, 10.29], [9.074, 7.568, 9.603], [6.428, 5.774, 10.194], [7.25, 1.961, 11.891], [9.623, 8.971, 10.142], [3.334, 4.555, 11.54], [1.452, 8.335, 6.77], [1.031, 9.946, 8.77], [3.003, 7.576, 10.317], [4.74, 2.669, 13.758], [5.306, 8.948, 6.288], [3.299, 6.174, 11.147], [5.852, 4.655, 17.788], [5.923, 6.235, 5.646], [10.247, 4.506, 8.955], [1.723, 9.815, 7.348], [6.281, 4.722, 6.217], [6.855, 5.044, 7.706], [4.933, 3.802, 6.289], [8.547, 2.899, 7.625], [9.44, 5.187, 6.552], [0.447, 2.175, 8.218], [0.943, 2.064, 6.649], [4.836, 10.209, 7.246], [9.498, 2.97, 14.582], [8.6, 2.82, 11.682], [6.352, 7.737, 18.576], [9.415, 0.953, 19.229], [0.703, 6.212, 23.325], [0.698, 8.654, 23.386], [9.453, 2.266, 22.964], [2.449, 6.261, 21.366], [4.199, 6.211, 23.323], [2.45, 1.014, 21.382], [2.449, 7.507, 22.955], [5.788, 6.035, 19.268], [4.52, 2.006, 18.506], [9.45, 8.986, 21.573], [2.299, 2.984, 18.886], [5.952, 2.266, 22.964], [0.777, 7.51, 18.892], [7.231, 7.959, 16.719], [9.338, -0.062, 17.562], [2.272, 6.255, 19.242], [5.947, 6.265, 21.365], [7.703, 6.522, 15.532], [0.702, 4.848, 21.848], [2.45, 3.732, 21.567], [7.701, 8.654, 23.388], [0.701, 3.41, 23.382], [7.749, -0.088, 19.853], [9.45, 7.51, 22.956], [7.773, 9.385, 15.484], [1.025, 9.128, 15.953], [6.17, 10.131, 17.631], [6.198, 1.632, 15.64], [4.295, 10.232, 19.726], [9.566, 6.299, 19.146], [4.2, 10.1, 21.864], [9.787, 2.817, 18.749], [9.453, 6.262, 21.369], [1.97, 0.45, 15.81], [7.702, 10.102, 21.866], [5.952, 3.736, 21.569], [7.702, 0.968, 23.341], [2.451, 2.263, 22.964], [0.7, 10.1, 21.865], [9.454, 3.732, 21.565], [7.704, 4.848, 21.846], [0.704, 0.966, 23.341], [4.198, 8.652, 23.384], [6.054, 0.874, 19.21], [4.202, 0.966, 23.34], [5.099, 7.966, 16.25], [7.482, 1.923, 18.192], [9.546, 5.036, 17.565], [1.27, 1.59, 17.251], [5.952, 8.99, 21.577], [7.704, 3.411, 23.379], [5.951, 1.018, 21.382], [5.95, 7.508, 22.955], [0.354, 9.001, 13.402], [7.783, 0.647, 16.379], [7.724, 5.221, 19.668], [4.2, 4.848, 21.847], [2.449, 8.986, 21.573], [0.639, 5.035, 19.724], [9.451, 1.012, 21.383], [8.91, 7.681, 17.858], [7.699, 6.213, 23.319], [9.078, 1.543, 15.189], [2.536, 0.99, 19.063], [2.945, 10.101, 17.58], [2.3, 5.145, 17.568], [4.2, 3.409, 23.38], [0.734, 3.596, 17.621], [4.531, 8.923, 17.921], [3.968, 3.788, 17.818], [6.806, 5.219, 14.398], [2.607, 7.936, 14.223], [8.358, 4.107, 14.645], [4.105, 7.022, 14.92], [0.745, 0.07, 19.656], [0.082, 6.882, 14.894], [6.906, 6.314, 12.782], [9.489, 5.516, 15.647], [3.923, 7.344, 18.964], [7.951, 3.839, 18.174], [10.506, 8.854, 17.628], [0.16, 3.641, 15.537], [8.633, 8.017, 13.504], [4.079, 4.915, 19.706], [10.251, 0.406, 13.03], [2.725, 10.112, 12.672]]}, "run_times": ["melt and quench of 2 cells with the learned potential PET-MAD, 64 runs (160 atoms): 2,382 to 5,599 s each on 4 vCPUs (AMD EPYC, Intel Xeon).", "r²SCAN relaxation, 128 runs (160 atoms): 110 to 929 s each on 16 vCPUs (AMD EPYC, Intel Xeon).", "HSE06 single point, 4 runs (160 atoms): 426 to 671 s each on 16 vCPUs (AMD EPYC)."]}